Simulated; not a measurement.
{"formula": "K3Se2S", "space_group": "P-62m", "property": "Bader charges", "method": {"name": "r²SCAN+rVV10, with Bader's analysis of the density", "program": "our DFT code", "known_error": "In our tests on over 100 crystals, our DFT code's and VASP's mean charges of an element differed by 0.01 e in the median, and by about 0.3 e at most, in perchlorates, where our DFT code's match a calculation with all the electrons."}, "notes": ["A Bader charge is not an oxidation state: in a salt it's usually smaller, and in an alloy it also counts how the atoms share the space.", "Our own script averages the atoms' charges, and gives any maximum of the density on a bond between two like atoms of a non-metal or metalloid to those atoms."], "caution": "The crystal's structure or ground state is in some doubt; see the notes after the results.", "values": {"mean_charges_e": {"K": 0.8, "Se": -0.8, "S": -0.81}, "mean_basin_volumes_Å3": {"K": 22.8, "Se": 42.2, "S": 36.7}}, "structure": {"cell": {"a": 8.679, "c": 5.96}, "sites": [["K", "3f", 0.3006, 0, 0], ["K", "3g", 0.654, 0, 0.5], ["Se", "4h", "1/3", "2/3", 0.2026], ["S", "2e", 0, 0, 0.3213]], "relaxed_in": "r²SCAN+rVV10", "starting_structure": "a calculated one from the Open Quantum Materials Database"}, "ground_state": {"method": "r²SCAN+rVV10", "program": "our DFT code", "energy_above_hull_meV_per_atom": 0, "magnetic_order": "none"}, "notes_on_the_results": {"notes": ["The basins leave out 3% of the cell, where the density is under 0.001 electrons per bohr³.", "The remaining notes are on the crystal's structure and ground state.", "At its size, the gap in r²SCAN+rVV10 is typically 20 to 40% too narrow, by our tests, and can be under half the real one."]}, "run_times": {"this_property": ["Our DFT code, r²SCAN+rVV10 single point with Bader charges (12 atoms, 175 k-points): 47 s on 4 vCPUs (Intel Xeon)."]}}